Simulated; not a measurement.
{"formula": "In3AlF6", "space_group": "Fmmm", "property": "Seebeck coefficient against doping and temperature", "of": {"carriers": "electrons"}, "method": {"name": "Boltzmann equation at a constant relaxation time, on HSE06's bands with spin–orbit coupling, as our own script fitted them to its levels and r²SCAN's", "program": "The DFT code and BoltzTraP2 26.3.1", "known_error": "In our only tests with gaps over 1 eV in r²SCAN, on three oxides and TiCoSb, whose gaps reach 2.2 eV, it fell short of all 14 measured coefficients, typically by a third."}, "notes": ["BoltzTraP2 interpolated the bands from 657 k-points that symmetry leaves distinct, and misses further points near the edges by about 1 meV.", "Each mass is that of one parabolic band with as many electrons and the same conductivity or Seebeck coefficient.", "The values without an axis are for grains of all orientations side by side.", "While one sign of carrier conducts, the coefficient depends on how the relaxation time changes with energy, and not on its length. The second set of values has scattering in proportion to the density of states, which in doped crystals missed measurements by more, nearly always falling short, and sometimes had the wrong sign.", "The highest power factor is sought among the dopings of 10¹⁷ to 10²¹ per cm³ that give the coefficient the carriers' own sign, and leave the Fermi level within 0.5 eV of the gap.", "Doping only moves the Fermi level in the static crystal's bands, which is crude at 10²¹ per cm³. Phonon drag and polarons are left out, and whether the crystal can be so doped or so heated isn't calculated.", "The remaining notes are on the crystal's structure and ground state.", "The gap of a halide in r²SCAN is typically 25 to 35% too narrow, by our tests."], "caution": "Some of these results are doubtful; see the notes after them.", "structure": {"cell": {"a": 7.367, "b": 8.866, "c": 10.456}, "sites": [["In", "4a", 0, 0, 0], ["In", "8f", 0.25, 0.25, 0.25], ["Al", "4b", 0, 0, 0.5], ["F", "8h", 0, 0.2957, 0], ["F", "16n", 0.1747, 0, 0.3771]], "relaxed_in": "r²SCAN", "starting_structure": "a calculated one from the Alexandria database"}, "values": {"net_doping_per_cm3": [1e+18, 1e+19, 1e+20, 1e+21], "seebeck_coefficient_microvolt_per_K": {"300 K": [-569, -371, -179, -44], "600 K": [-645, -447, -251, -80], "900 K": [-688, -489, -292, -108]}, "seebeck_coefficient_with_scattering_by_density_of_states_microvolt_per_K": {"300 K": [-533, -337, -154, -32], "600 K": [-614, -417, -223, -69], "900 K": [-662, -464, -268, -100]}, "seebeck_coefficient_by_axis_microvolt_per_K": {"a": {"300 K": [-570, -372, -180, -46], "600 K": [-647, -449, -253, -84], "900 K": [-691, -493, -296, -112]}, "b": {"300 K": [-565, -367, -176, -28], "600 K": [-633, -435, -238, -56], "900 K": [-667, -469, -271, -77]}, "c": {"300 K": [-565, -367, -177, -32], "600 K": [-636, -438, -242, -60], "900 K": [-671, -473, -275, -80]}}, "conductivity_over_relaxation_time_1e18_per_ohm_m_s": {"300 K": [0.065, 0.65, 6.4, 58], "600 K": [0.063, 0.63, 6.2, 57], "900 K": [0.06, 0.6, 6.0, 56]}, "conductivity_over_relaxation_time_by_axis_1e18_per_ohm_m_s": {"a": {"300 K": [0.16, 1.6, 16, 150], "600 K": [0.16, 1.6, 16, 150], "900 K": [0.15, 1.5, 15, 150]}, "b": {"300 K": [0.015, 0.15, 1.5, 11], "600 K": [0.014, 0.14, 1.3, 10], "900 K": [0.012, 0.12, 1.2, 9.3]}, "c": {"300 K": [0.018, 0.18, 1.8, 15], "600 K": [0.017, 0.17, 1.7, 13], "900 K": [0.015, 0.15, 1.5, 12]}}, "undoped_seebeck_coefficient_microvolt_per_K": {"900 K": -291}, "undoped_seebeck_coefficient_with_scattering_by_density_of_states_microvolt_per_K": {"900 K": -193}, "undoped_seebeck_coefficient_by_axis_microvolt_per_K": {"a": {"900 K": -368}, "b": {"900 K": 430}, "c": {"900 K": -851}}, "undoped_conductivity_over_relaxation_time_1e18_per_ohm_m_s": {"900 K": 0.00033}, "undoped_conductivity_over_relaxation_time_by_axis_1e18_per_ohm_m_s": {"a": {"900 K": 0.00079}, "b": {"900 K": 0.00013}, "c": {"900 K": 6e-05}}, "undoped_carriers_of_each_sign_per_cm3": {"900 K": 3400000000000000.0}, "fermi_level_above_the_conduction_band_bottom_eV": {"300 K": [-0.11, -0.05, 0.02, 0.21], "600 K": [-0.27, -0.15, -0.02, 0.2], "900 K": [-0.44, -0.26, -0.08, 0.19]}, "conductivity_mass_in_electron_masses": {"300 K": [0.43, 0.43, 0.44, 0.48], "600 K": [0.45, 0.45, 0.45, 0.49], "900 K": [0.47, 0.47, 0.47, 0.51]}, "seebeck_mass_in_electron_masses": {"300 K": [1.8, 1.8, 1.7, 1.5], "600 K": [1.6, 1.6, 1.6, 1.4], "900 K": [1.5, 1.5, 1.5, 1.3]}, "highest_power_factor_over_relaxation_time_1e10_W_per_m_K2_s": {"300 K": 21, "600 K": 48, "900 K": 74}, "doping_at_that_power_factor_per_cm3": {"300 K": 1e+20, "600 K": 3e+20, "900 K": 5e+20}, "seebeck_coefficient_at_that_power_factor_microvolt_per_K": {"300 K": -152, "600 K": -156, "900 K": -163}, "gap_of_these_bands_eV": 1.75}, "ground_state": {"method": "r²SCAN", "program": "dft", "energy_above_hull_meV_per_atom": 110, "magnetic_order": "none"}, "notes_on_the_results": {"notes": ["The bands are r²SCAN's, corrected by a fit to HSE06's own levels at 49 k-points. Near the edges the fit misses a point that is left out of it by about 1 meV, on average.", "The bands have a gap of 1.75 eV, against a gap of 1.28 eV in r²SCAN with spin–orbit coupling.", "Within 0.3 eV of their bottom, the conduction bands have minima at a point near k = (0, 0.28, 1) (2 valleys) and at a point near k = (0, 1, 0.33) (2 valleys). Here k is in the reciprocal axes of the conventional cell. Valleys with a barrier of under 15 meV between them count as one.", "The undoped values hang on the gap, and the coefficient above all on the assumption that electrons and holes have the same relaxation time. At 900 K they hold only for a perfect crystal, since a real one's defects can outnumber so few carriers. At 900 K the coefficient can be tens of μV/K off, since the sums count no state over 18 kT from the Fermi level. At 300 and 600 K the gap is too wide for the sums to give them."]}, "run_times": {"this_property": ["r²SCAN+SOC single point with band energies, 9 runs (10 atoms, 4×4×4 k-mesh): from 6 s (bands at 8 k-points) to 65 s (bands at 96 k-points) on 16 vCPUs, summing to 3.3 min.", "Gaussian-process model of a hybrid's correction to the bands, 3 runs: 2 s each on 4 vCPUs (Intel Xeon), summing to 6 s.", "HSE06+SOC single point with band energies, 2 runs (10 atoms, 3×3×3 k-mesh, light settings): 69 s (bands at 23 k-points) and 96 s (bands at 18 k-points) on 16 vCPUs (Intel Xeon).", "BoltzTraP2, band interpolation and Boltzmann transport (10 atoms, 4 bands, 657 irreducible k-points): 20 s on 4 vCPUs (Intel Xeon).", "BoltzTraP2, band interpolation and search for valleys (10 atoms, 4 bands, 657 irreducible k-points): 19 s on 4 vCPUs (Intel Xeon).", "Together these used 99 vCPU-minutes."]}}